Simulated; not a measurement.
{"formula": "CaNi4O8", "space_group": "R-3m", "property": "core-level binding energy in X-ray photoemission", "of": {"line": "Ca 2p3/2"}, "method": {"name": "HSE06 without the valence electrons' spin–orbit coupling, with a core electron taken out of one atom in a supercell of 78 atoms, and the valence electrons relaxed (ΔSCF)", "program": "dft", "known_error": "In our tests without moments, this calculation in HSE06 missed 25 measured lines of B to Ti by 0.45 eV on average, mostly on the low side."}, "notes": ["The spins were started in the crystal's antiferromagnetic order, but without its U.", "Counted from the valence band's top, an energy tells as much of that top as of the atom's charge, and a spectrum that is counted from the Fermi level would lie higher.", "The energies are the calculation's own, with no measured line to set their scale. In the supercell, the DFT code's search for a lower state of the electrons was off. Satellites, vibrations and surfaces are left out.", "The remaining notes are on the crystal's structure and ground state.", "In our tests on oxides of divalent Mn or Ni, the gap in r²SCAN with a U was mostly too narrow, by up to 1.8 eV.", "r²SCAN+U can choose the wrong magnetic order, or give one to a crystal that really has none."], "structure": {"cell": {"a": 5.662, "c": 16.746}, "sites": [["Ca", "3a", 0, 0, 0], ["Ni", "3b", 0, 0, 0.5], ["Ni", "9d", 0.5, 0, 0.5], ["O", "6c", 0, 0, 0.2233], ["O", "18h", 0.1557, 0.8443, 0.1073]], "relaxed_in": "r²SCAN+U (U = 2.4 eV on Ni)", "starting_structure": "a calculated one from the Materials Project"}, "values": {"binding_energy_from_the_valence_band_top_eV": 343.69, "counted_from": "the valence band's top"}, "ground_state": {"method": "r²SCAN+U", "program": "dft", "energy_above_hull_meV_per_atom": 24, "magnetic_order": "antiferromagnetic"}, "notes_on_the_results": {"notes": ["The same calculation in plain r²SCAN gives 347.21 eV. Part of that difference is the core's own, and alike in all of the element's crystals.", "The hole leaves the supercell charged. The DFT code adds 0.34 eV for its periodic images, with the electrons' permittivity of 3.2 to 8.4 that it gives in PBEsol+U."]}, "run_times": {"this_property": ["HSE06 single point (26 atoms, 36 k-points, spin-polarised): 92 s on 16 vCPUs (AMD EPYC).", "PBEsol+U DFPT permittivity and Born charges with their ground state (26 atoms, 98 k-points, 128-point k-mesh for the field's response in a reduced basis, spin-polarised): 8.4 min on 32 vCPUs (AMD EPYC).", "pydefect, image-charge correction: 2 s on 4 vCPUs (AMD EPYC).", "HSE06 ΔSCF core-level binding energy from a ground state and a core-hole run (78 atoms, 12 k-points, spin-polarised): 96 min on 32 vCPUs (AMD EPYC).", "r²SCAN+U single point (26 atoms, 36 k-points, spin-polarised): 11 s on 16 vCPUs (AMD EPYC).", "r²SCAN single point (26 atoms, 36 k-points, spin-polarised): 11 s on 16 vCPUs (AMD EPYC).", "r²SCAN ΔSCF core-level binding energy from a ground state and a core-hole run (78 atoms, 12 k-points, spin-polarised): 6.1 min on 16 vCPUs (AMD EPYC).", "Together these used 58 vCPU-hours."]}}